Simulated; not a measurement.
{"step": "CHCHC* → CHC* + CH*", "face": "tetragonal WSi₂(112)", "about": "Part of a network of reactions for the thermal atomic layer deposition of WSi2 on itself. The slab was cut from the crystal at rev-vdW-DF2's lattice (a = 3.226, c = 7.858 Å), and is 8.4 Å thick, with its lowest 57% of atoms held and Si outermost. In rev-vdW-DF2 it had the lowest surface energy of 19 endings of 9 low-index faces that aren't polar, each in its smallest cell, at chemical potentials midway between those of the film's equilibria with its two neighbouring solids. In rev-vdW-DF2's tests of this slab with Cl, CO and an adatom, a finer k-mesh than the energies' moved an energy of adsorption by up to 0.005 eV (0.3%), a wider cell (where the site was the same) by 0.04 eV (2.4%), and more held layers by 0.09 eV (5.5%), where the percentages are of those energies' mean size. Its outer atoms shift off their symmetric places, in patterns that lie within 0.02 eV a cell of one another. The film is taken to be this form of the crystal, though it may grow in another, or be amorphous.", "method": "Plane-wave PAW DFT in our DFT code. rev-vdW-DF2 made the structures and vibrations, from starts that learned potentials proposed, and r²SCAN+rVV10, optB88-vdW and RPBE are single points on those structures. optB88-vdW is close kin to rev-vdW-DF2, so their agreement shows little, and RPBE has no dispersion, so it binds large fragments too weakly. A star marks what is adsorbed. Each fragment is alone in its cell on a clean face, where a film that grows is crowded and rough. Energies are electronic, with no zero-point energy unless they say so. The slab is W24Si60, with its lowest 48 atoms held, in a cell of 1.24 nm² by 22.5 Å, with a dipole correction. Its k-mesh is 2×2 shifted for structures and 3×3 for energies, which are extrapolated from a Gaussian smearing of 0.2 eV. Each energy had a search for lower electronic states. rev-vdW-DF2's also tested for a magnet, and the other methods have spin only where it found one. Wavenumbers are with the slab held still, so by the reduced mass the stretch of a bond to one of its atoms is too low, by up to about half where that atom is much the lighter. Reactants and products are each at their lowest found, and apart, from runs that aren't among those timed here. Atoms count as bonded within 1.22 times the sum of their covalent radii plus 0.1 Å, and hollows of different stacking aren't told apart.", "search": "The learned potential PET-MAD began 18 scans and 40 guesses with the bonds half made, and refined the lowest, which it also tried at 24 other places. Another learned potential climbed from 32 copies of the lowest tops. DFT tried 4 of the lowest paths, and a lower one may exist. Moves between sites and conformers are taken to be faster than the step. One calculator jumped between all these structures, which is the likely cause of any warning on its trajectory's energy.", "known_errors": ["Against 15 barriers of small molecules on Ru, Rh, Ir and NiAl, derived from measurements (three are those of functionals that match molecular beams, one of them RPBE), the mean absolute error was 0.41 eV (46% of the mean size) in rev-vdW-DF2, 0.50 (55%) in r²SCAN+rVV10, 0.35 (39%) in optB88-vdW and 0.16 (18%) in RPBE. On average rev-vdW-DF2 put the 7 from the gas 0.56 eV (77%) too low, the 5 splittings on the surface 0.29 eV (31%) too low and the 3 recombinations 0.28 eV (22%) too high. In rev-vdW-DF2, 29 differences between them of over 0.2 eV (0.87 on average) were 58% off, and 86% had the right sign. So rev-vdW-DF2 missed our pass mark (0.2 eV and 25%, with differences under 50% off and 85% right in sign). RPBE met it. Trends between faces are barely tested. No measured case had a halogen, a precursor or a large ligand, or was on Mo or a silicide.", "A random 162 steps were searched again on PET-MAD alone, about three times as hard and from another seed. In rev-vdW-DF2 its top was over 0.1 eV lower (about 14% of a typical barrier) in 24, and that much higher in 11. Only 10 of the lower ones were converged saddles that lead to the products, and those were at most 0.5 eV lower.", "As a test of the program alone, VASP made r²SCAN+rVV10 single points on the same structures for 1099 steps of smaller fragments without spin. Its barriers differed from our DFT code's by a mean 0.004 eV (0.6% of their mean size), and by at most 0.03."], "outcome": "The top is a saddle that was converged on DFT's forces, with a negative curvature along its mode. DFT relaxations from its two sides gave the structures before and after it. Those could stop at 0.05 eV/Å, so either may be a shelf and no true minimum.", "top_above_the_reactants_eV": {"rev-vdW-DF2": 2.28, "r²SCAN+rVV10": 2.42, "optB88-vdW": 2.32, "RPBE": 2.45, "range": "0.17 eV, 7% of their mean size (0.14 eV without RPBE)"}, "reaction_energy_eV": {"rev-vdW-DF2": 0.1, "r²SCAN+rVV10": -0.03, "optB88-vdW": 0.14, "RPBE": 0.29, "range": "0.32 eV, 229% of their mean size (0.17 eV without RPBE)", "signs": "too near zero to tell"}, "rates": {"about": "By transition-state theory, at kT/h over the highest in free energy of the top and the two sides, with no tunnelling, diffusion or count of equivalent paths. Where two fragments meet, a constant is per site, and is to be multiplied by both coverages. The adsorbate's atoms vibrate harmonically on a rigid slab, with imaginary modes and those under 50 cm⁻¹ raised to that, which understates the entropy of what is loosely bound.", "°C": [200, 300, 400], "forward": {"rev-vdW-DF2_zero_point_change_to_the_top_eV": -0.1, "rev-vdW-DF2_prefactor_over_the_top_at_300_°C_per_s": "6.1e+12", "log10_rate_constant_per_s": {"rev-vdW-DF2": [-10.5, -6.4, -3.5], "r²SCAN+rVV10": [-11.9, -7.5, -4.5], "optB88-vdW": [-10.9, -6.7, -3.8], "RPBE": [-12.2, -7.8, -4.7], "range": [1.7, 1.4, 1.2], "range_without_RPBE": [1.4, 1.1, 1.0]}}, "backward": {"rev-vdW-DF2_zero_point_change_to_the_top_eV": -0.05, "rev-vdW-DF2_prefactor_over_the_top_at_300_°C_per_s": "1.2e+13", "log10_rate_constant_per_s": {"rev-vdW-DF2": [-9.6, -5.6, -2.8], "r²SCAN+rVV10": [-12.4, -7.9, -4.8], "optB88-vdW": [-9.7, -5.6, -2.8], "RPBE": [-9.4, -5.4, -2.6], "range": [3.0, 2.5, 2.2], "range_without_RPBE": [2.8, 2.3, 2.0]}}}, "in_rev-vdW-DF2": {"apart": {"CHCHC*": "C to 2 Si and 1 W; C to 1 Si", "CH*": "C to 2 Si and 1 W", "CHC*": "C to 2 Si and 1 W; C to 1 Si and 1 W"}, "along_the_path": {"before": {"eV_against_the_top_on_the_structures_mesh": -0.57, "parting_C2–C4_Å": 1.56, "bonded": "C to 2 Si; C to 1 Si; C to 1 Si and 1 W"}, "top": {"eV_against_the_top_on_the_structures_mesh": 0.0, "parting_C2–C4_Å": 2.1, "bonded": "C to 2 Si; C to 1 Si; C to 1 Si and 1 W"}, "after": {"eV_against_the_top_on_the_structures_mesh": -1.48, "parting_C2–C4_Å": 3.31, "bonded": "C to 2 Si; C to 1 Si; C to 2 Si and 1 W"}}, "at_the_top": {"bonds_to_the_slab_Å": {"C1–Si(s)": [1.87, 1.88], "C2–Si(s)": [1.94], "C4–Si(s)": [1.86], "C4–W(s)": [2.19]}, "own_bonds_Å": {"C1–C2": 1.4, "C2–H3": 1.09, "C4–H5": 1.1}, "bader_charge_e": -3.09, "bader_charges_e": {"C1": -1.46, "C2": -0.59, "H3": 0.07, "C4": -1.15, "H5": 0.04}, "work_function_eV": {"clean": 4.63, "with_it": 4.38}, "d_band_centre_of_the_bonded_atoms_when_clean_eV": -0.31, "largest_move_of_a_slab_atom_Å": 0.58, "wavenumbers_cm-1": "485i 254 391 433 446 522 589 595 778 791 850 1020 1224 2968 3044", "structure_Å": "C1 0.00 0.00 0.84; C2 -0.29 1.27 1.36; H3 -0.17 1.52 2.42; C4 0.85 2.87 0.63; H5 0.96 3.38 1.60; Si(s) -1.18 -0.87 -0.35; Si(s) 1.35 -1.06 0.11; Si(s) -1.64 1.84 0.10; W(s) -0.20 3.40 -1.22; Si(s) 2.34 2.38 -0.36"}}, "doubts": ["Some of these results are doubtful; see the notes after them."], "notes_on_the_results": {"doubts": ["CH* moves distant atoms of the slab by up to 0.43 Å, so its energy may include a change of the face itself."]}, "run_times": ["a search for a fragment's poses with the learned potential PET-MAD (89 atoms): 408 s on 16 vCPUs (AMD EPYC).", "a search for a step's saddles with the learned potential PET-MAD (89 atoms): 757 s on 16 vCPUs (AMD EPYC).", "rev-vdW-DF2 search for a saddle and its ends in our DFT code, with the learned potential PET-MAD choosing the steps, 2 runs (89 atoms): 243 to 908 s each on 16 vCPUs (AMD EPYC).", "rev-vdW-DF2 relaxation of a slab in our DFT code (84 atoms): 26 s on 16 vCPUs (AMD EPYC).", "rev-vdW-DF2 single point on a slab in our DFT code, with a search for lower electronic states, 3 runs (84 to 89 atoms): 18 to 573 s each on 16 vCPUs (AMD EPYC, Intel Xeon).", "r²SCAN+rVV10 single point on a slab in our DFT code, with a search for lower electronic states, 2 runs (84 to 89 atoms): 68 to 184 s each on 16 vCPUs (AMD EPYC, Intel Xeon).", "optB88-vdW single point on a slab in our DFT code, with a search for lower electronic states, 2 runs (84 to 89 atoms): 23 to 56 s each on 16 vCPUs (AMD EPYC, Intel Xeon).", "RPBE single point on a slab in our DFT code, with a search for lower electronic states, 2 runs (84 to 89 atoms): 18 to 58 s each on 16 vCPUs (AMD EPYC, Intel Xeon).", "searches for saddles and their ends with a learned potential, and not DFT (89 atoms): 23 s on one shared H100.", "rev-vdW-DF2 force constants of an adsorbate by finite differences in our DFT code (89 atoms): 1,278 s on 16 vCPUs (Intel Xeon)."]}